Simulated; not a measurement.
{"property": "capture of carriers at a defect's level", "host": "wurtzite ZnO", "formula": "ZnO", "space_group": "P6_3mc", "defect": "As on a site of O", "symbol": "As_O", "level": "(+2/+1)", "method": "Every value is calculated by DFT, and not measured, in our plane-wave PAW DFT code. Each is under its method's name: the screened hybrid HSE06; DD-r²SCAN, which is r²SCAN with a share of 1/ε∞ = 0.229 of unscreened exact exchange; the middle-range hybrid HISS; or plain r²SCAN, whose gap is too narrow. The cell has 140 sites, on r²SCAN's lattice, with one mean-value k-point and smooth cutoffs centred on 510 eV (HSE06 and HISS) and 540 eV (DD-r²SCAN and r²SCAN). Each charge's start came from a search of many sites, shapes and spins in r²SCAN and HSE06. HSE06 relaxed those starts. To find two states that a downhill path joins, one charge's structure is then given the other charge and relaxed. Each method relaxed both states at those spins, and followed each along the line through the minima, with closed shells kept unpolarised. Lower electronic states were searched for at both minima's structures, and not at the other points. The points take a looser SCF tolerance than the default, which moved a test's energy by under 0.2 meV. Where the carrier leaves its orbital on the defect, the difference of the two curves is extended as a straight line. Levels have Kumagai and Oba's correction (Phys. Rev. B 89, 195205), and count from that method's own band edges. The ions beyond the cell are added, as a second vibration that a point charge displaces, to the relaxation energies, Huang–Rhys factors, light, barriers and cross-sections. Cross-sections follow Alkauskas, Yan and Van de Walle (Phys. Rev. B 90, 075202), on each method's anharmonic curves. All take HSE06's electron–phonon coupling with the bands within 26 meV of the edge, uncorrected for the cell's charge, and a point charge's Sommerfeld factor at HSE06's harmonic mean mass. That analysis is by our own code. There is no spin–orbit coupling, dispersion term, vibrational entropy or narrowing of the gap by vibrations.", "lab_check": {"result": "This kind missed most of the marks that were set before it was compared with measurements. Only its levels passed. The figures are HSE06's, mostly for Si, Ge and GaN, and no gate oxide or silicon nitride was checked.", "levels": "Passed in HSE06 and DD-r²SCAN, and missed in the other two. 55 of 57 were found, and missed by 0.13 eV on average (10% of the gap), and by up to 0.67. DD-r²SCAN's missed by 0.13, HISS's by 0.18 and r²SCAN's by 0.28. Differences within a host missed by 0.14 eV, which is 90% of their mean size, though those over 0.2 eV had the right sign in 93% of pairs. The only three in oxides (Ga₂O₃ and ZnO) were all about 0.4 eV too shallow (34 to 71% of their depth). HSE06's gaps of GaN and AlN are 8% too narrow, and the other hybrids' 5 to 16% too wide. Oxides' gaps may be further off.", "relaxation_energies": "Missed. 20 were too large by 0.17 eV on average (53% of the measured mean), as an offset and not a factor, and the other hybrids' were larger still. In GaN about 0.07 eV of that comes from how the measured ones are defined. Changes within a host were good to 28%, and those over 0.1 eV had the right sign in 96% of pairs. Ten phonon energies were 37% too low, largely as they leave out the ions beyond the cell.", "light": "Missed. All 16 energies were too low, by 0.45 eV on average (17%; DD-r²SCAN's missed by 12% and HISS's by 11%) and by up to 1.3 in ZnO, though changes over 0.2 eV within a host all had the right sign. Ten widths in GaN were within 11% on average, but their order was unreliable.", "cross_sections": "Missed badly. 30 of 44 got a value. The 16 that release under three times their relaxation energy were off by a median factor of 10, and by up to 10⁵. The other 14 were off by a median factor of about 6,000, and by up to 10¹⁰ or more, nearly all too low, as were all 7 at attractive centres.", "barriers": "Missed. The cross-sections' own had a value for only 11, which missed by 0.02 eV on average, or as much as their size. Of the 16 classical barriers on the curves, 8 were under 0.1 eV, and the rest were 0.12 to 2.3 eV. So a high barrier or a small cross-section here doesn't show that the real capture is slow."}, "known_error": "A random sample, of 69 levels of 25 defects, was repeated in HSE06 in a cell about twice as large, at one k-point. In gaps over 2 eV the levels moved by 0.3% of the gap on average, the relaxation energies by 1.5% of their mean and the barriers by 5% of theirs. In narrower gaps those were 1.3%, 7% and 27%, the last mostly in a few cases. Cross-sections typically moved under twofold, but at worst by over 10⁵ (in Ge). By the later, fuller set of those repeats, about one in nine distances between the minima, and one in seven Huang–Rhys factors, moved by 10% or more. Searching 26 crossings in all coordinates changed their barriers by about 20% of their mean, and lowered 5 by over 0.1 eV. In a small cell, VASP's HSE06 repeated 172 sums of the two relaxation energies to 0.3% of their mean in the wider gaps, and to 0.5% in the narrower. In one more it ended in another electronic state, and was 55% higher. A barrier that rests on an extended curve is rough. Searching 47 defects again, with three times the random moves, found a state that was over 0.1 eV lower at 5 of their 154 stable charges (3%), all in oxides.", "definitions": "Q is the mass-weighted distance along the straight line from the higher charge's minimum (x = 0) to the lower's (x = 1). A charge's relaxation energy is its energy at the other's structure above its own minimum. Its phonon energy is from the cell's curvature along Q about that minimum, and its Huang–Rhys factor counts the phonons in its relaxation. A barrier on the curves is the least classical energy at which the two states meet, with the carrier at its band's edge. Tunnelling or a crossing off the line can make a real activation energy far lower, and a repulsive centre's field adds to it. Marcus's is (released − λ)²/4λ, for the mean relaxation energy λ, where the two are within twofold. A capture is inverted if it releases more than the final charge's relaxation energy. Light's energies are vertical ones, between the level and that band's edge. They're given where they lie in the gap and both charges keep the carrier on the defect, and don't show that it glows. A width is at half height, for a Gaussian. It takes one vibration along the line for all those in the cell, and so is narrower than they would give wherever soft and stiff ones both take part. A cross-section is for direct capture by many phonons alone, into one final structure, and is the coefficient over √(3kT/m), with the density-of-states mass. It leaves out capture through excited or hydrogen-like states, other vibrations, Auger capture and light, so a real one can be far larger. The carrier is taken to be in its band, though many oxides trap holes by themselves. A host's atom between the sites, with an empty site beside it, has sometimes just swung aside by about 1 Å, with its bonds whole. A small v is a vacancy.", "notes_with_values_in_HSE06_unless_they_name_another_method": ["Some of these results are doubtful; see the notes after them."], "band_gap_eV": {"HSE06": 2.54, "DD-r²SCAN": 3.35, "HISS": 3.46, "r²SCAN": 1.26}, "level_above_valence_band_eV": {"HSE06": 0.32, "DD-r²SCAN": 0.73, "HISS": 0.69, "r²SCAN": -0.28}, "distance_between_the_minima_u½Å": {"HSE06": 2.83, "DD-r²SCAN": 2.89, "HISS": 2.99, "r²SCAN": 2.19}, "longest_move_of_an_atom_Å": {"HSE06": 0.18, "DD-r²SCAN": 0.18, "HISS": 0.2, "r²SCAN": 0.13}, "part_of_each_relaxation_energy_from_ions_beyond_the_cell_eV": 0.21, "states": [{"charge": 2, "net_spin_μB": 1, "structure_in_HSE06": "One As lies on a 4-fold site of O, with 4 Zn at 2.51 to 2.54 Å and 3 O at 3.12 to 3.13 Å.", "relaxation_is_a_rough_one_from_an_extended_curve_in": "r²SCAN", "relaxation_energy_eV": {"HSE06": 0.53, "DD-r²SCAN": 0.59, "HISS": 0.65, "r²SCAN": 0.36}, "phonon_energy_meV": {"HSE06": 18, "DD-r²SCAN": 19, "HISS": 20, "r²SCAN": 17}, "Huang_Rhys_factor": {"HSE06": 21.0, "DD-r²SCAN": 22.0, "HISS": 25.0, "r²SCAN": 12.0}}, {"charge": 1, "net_spin_μB": 2, "structure_in_HSE06": "One As lies on a 4-fold site of O, with 4 Zn at 2.37 to 2.51 Å.", "relaxation_energy_eV": {"HSE06": 0.64, "DD-r²SCAN": 0.7, "HISS": 0.77, "r²SCAN": 0.43}, "phonon_energy_meV": {"HSE06": 22, "DD-r²SCAN": 23, "HISS": 24, "r²SCAN": 21}, "Huang_Rhys_factor": {"HSE06": 23.0, "DD-r²SCAN": 24.0, "HISS": 27.0, "r²SCAN": 14.0}}], "electron_capture": {"reaction": "As_O(+2) + e⁻ → As_O(+1)", "centre": "attractive", "energy_released_eV": {"HSE06": 2.22, "DD-r²SCAN": 2.62, "HISS": 2.77, "r²SCAN": 1.53}, "barrier_rests_on_an_extended_curve_in": "HSE06, DD-r²SCAN and r²SCAN", "Marcus's_barrier_eV": {"HSE06": 1.15, "DD-r²SCAN": 1.51, "HISS": 1.5, "r²SCAN": 0.81}, "emitted_light_eV": {"HSE06": 1.59, "DD-r²SCAN": 1.92, "HISS": 2.0, "r²SCAN": 1.1}, "its_width_at_0_K_eV": {"HSE06": 0.36, "DD-r²SCAN": 0.37, "HISS": 0.39, "r²SCAN": 0.32}, "absorbed_light_that_frees_the_carrier_eV": {"DD-r²SCAN": 3.2, "HISS": 3.42}, "doubts_on_the_cross_section": "In HSE06 the capture releases over three times its relaxation energy, where one vibration gives far too little, and other routes usually take over. An attractive centre often captures much faster through its hydrogen-like states.", "direct_multiphonon_cross_section_at_300_K_cm²": {"HSE06": "under 1e-24", "DD-r²SCAN": "under 1e-24", "HISS": "under 1e-24", "r²SCAN": 6.7e-23}, "in_HSE06": {"coupling_eV_per_u½Å": 0.0051, "coupling_taken_at": "As_O(+2)", "Sommerfeld_factor_at_300_K": 18.0}}, "hole_capture": {"reaction": "As_O(+1) + h⁺ → As_O(+2)", "centre": "repulsive", "energy_released_eV": {"HSE06": 0.32, "DD-r²SCAN": 0.73, "HISS": 0.69, "r²SCAN": -0.28}, "barrier_on_the_curves_eV": {"HSE06": 0.02, "DD-r²SCAN": 0.01, "HISS": 0.0}, "Marcus's_barrier_eV": {"HSE06": 0.03, "DD-r²SCAN": 0.0, "HISS": 0.0, "r²SCAN": 0.29}, "emitted_light_eV": {"DD-r²SCAN": 0.15}, "absorbed_light_that_frees_the_carrier_eV": {"HSE06": 0.96, "DD-r²SCAN": 1.43, "HISS": 1.46, "r²SCAN": 0.16}, "direct_multiphonon_cross_section_at_300_K_cm²": {"HSE06": 2.1e-18, "DD-r²SCAN": 4.8e-18, "HISS": 6.2e-18}, "its_range_among_the_hybrids_in_decades": 0.5, "in_HSE06": {"coupling_eV_per_u½Å": 0.011, "coupling_taken_at": "As_O(+2)", "Sommerfeld_factor_at_300_K": 0.0015, "coefficient_at_300_K_cm³_per_s": 1.9e-11, "cross_section_cm²": {"150 K": 2.8e-19, "450 K": 5.2e-18}, "its_activation_energy_near_300_K_eV": 0.06}}, "agreement_between_methods": {"the_level_lies": {"in the gap's lower half": "HSE06, DD-r²SCAN and HISS", "outside the gap": "r²SCAN"}, "the_lower_barrier_on_the_curves_is": {"the hole's": "HSE06, DD-r²SCAN, HISS and r²SCAN"}, "the_electron's_capture_is": {"inverted": "HSE06, DD-r²SCAN, HISS and r²SCAN"}, "the_hole's_capture_is": {"not inverted": "HSE06 and r²SCAN", "inverted": "DD-r²SCAN and HISS"}, "range_of_λ_among_the_hybrids_as_percent_of_its_mean": 19}, "atoms_in_HSE06": {"orbital_that_takes_the_carrier": "By Löwdin's projections at x = 0.5 and one k-point, which can make like atoms differ, it has 61% on As1 (mostly p) and 6% on O3 (mostly p), and 3% on the half of the atoms that is furthest from the defect.", "bonds_and_near_distances_that_change_most_Å_from_+2_to_+1": ["Zn4–O4 2.306 → 2.550", "Zn3–As1 2.524 → 2.371", "Zn1–As1 2.507 → 2.375", "Zn2–As1 2.522 → 2.469", "Zn1–O3 1.909 → 1.958", "Zn3–O1 1.908 → 1.955"], "columns": "atom | place at x = 0, in Å from the defect's middle | move to x = 1, in Å | moments at x = 0 and 1, in μB | Bader charges likewise", "nearest_atoms": ["As1 | 0.00 0.00 0.00 | 0.00 -0.01 0.14 | 0.55 1.04 | 0.00 -0.35", "Zn1 | 0.00 2.29 1.02 | -0.07 -0.07 -0.07 | -0.08 0.07 | 1.19 1.15", "Zn2 | -1.99 -1.19 1.00 | -0.01 0.00 0.00 | 0.09 0.13 | 1.20 1.19", "Zn3 | 1.99 -1.19 1.01 | -0.10 -0.02 -0.06 | 0.09 0.06 | 1.20 1.15", "O1 | 3.27 -0.03 0.21 | 0.01 -0.02 0.01 | 0.07 0.04 | -1.28 -1.29", "O2 | 1.65 2.84 0.21 | -0.01 0.02 0.01 | -0.04 0.04 | -1.28 -1.29", "O3 | 0.00 1.88 2.88 | 0.00 0.02 -0.01 | -0.05 0.04 | -1.28 -1.29", "O4 | 0.00 -0.02 -4.85 | 0.00 0.00 -0.06 | 0.00 0.00 | -1.32 -1.32"]}, "curves_in_HSE06": {"columns": "x | Q in u½Å | the cell's energy in eV above its own minimum, of As_O(+2) | of As_O(+1). Brackets mark a point that the curve leaves out, as one charge's electrons are changing their state there or before it, and a dash one that wasn't obtained.", "points": ["-2.48 | -7.03 | 2.683 | (4.489)", "-1.93 | -5.47 | 1.453 | (3.124)", "-1.32 | -3.75 | 0.626 | 1.924", "-0.66 | -1.86 | 0.145 | 0.992", "0.00 | 0.00 | 0.000 | 0.427", "0.25 | 0.71 | 0.020 | 0.245", "0.50 | 1.42 | 0.081 | 0.111", "0.75 | 2.12 | 0.182 | 0.028", "1.00 | 2.83 | 0.324 | 0.000", "1.56 | 4.42 | 0.791 | 0.147", "2.13 | 6.03 | (1.393) | 0.609", "2.70 | 7.65 | – | 1.406", "3.30 | 9.33 | – | 2.600"]}, "host_crystal": {"primitive_cell_Å": ["3.2354 0.0000 0.0000", "-1.6177 2.8020 0.0000", "0.0000 0.0000 5.2115"], "supercell_matrix": [[2, 4, -1], [1, -3, -1], [-4, -3, -1]], "nearest_image_Å": 12.4, "means_over_directions_in_r²SCAN": {"optical_permittivity": 4.36, "static_permittivity": 9.08, "mean_longitudinal_optical_phonon_meV": 70}, "masses_of_one_band_and_valley_in_HSE06": {"electron": {"density_of_states": 0.25, "harmonic_mean": 0.25}, "hole": {"density_of_states": 1.7, "harmonic_mean": 0.7}}}, "notes_on_the_results": {"notes_with_values_in_HSE06_unless_they_name_another_method": ["This As_O(+2) lies 0.74 eV above the lowest that was found at that charge, and so is metastable. The level between the two charges' lowest states is at 1.06 eV from the valence band's edge.", "As_O(+2) is never the lowest charge (a negative U), by at least 0.11 eV: +3 and +1 are equal at 1.17 eV from the valence band's edge.", "At its own structure As_O(+2) has a lower electronic state than the one whose values are given: by 0.41 eV in HSE06 (net spin 3 μB), 0.36 eV in DD-r²SCAN (net spin 3 μB) and 0.45 eV in HISS (net spin 3 μB).", "In r²SCAN the level lies outside the gap, so one of the two charges would give up its carrier to a band."]}, "run_times": ["HSE06 relaxation and search for lower electronic states in our DFT code, 4 runs (140 atoms): 25 to 38 s each on one H100.", "HSE06 in our DFT code: both charges' relaxations, the points of both curves, and the searches for lower electronic states (140 atoms): 278 s on one H100.", "HSE06 relaxation of the perfect supercell, and band edges in the primitive cell, in our DFT code (140 atoms): 13 s on one H200.", "HSE06 electron–phonon couplings with the band edges in our DFT code (140 atoms): 105 s on one H100.", "DD-r²SCAN in our DFT code: both charges' relaxations, the points of both curves, and the searches for lower electronic states (140 atoms): 393 s on one H100.", "DD-r²SCAN relaxation of the perfect supercell, and band edges in the primitive cell, in our DFT code (140 atoms): 17 s on one H200.", "HISS in our DFT code: both charges' relaxations, the points of both curves, and the searches for lower electronic states (140 atoms): 365 s on one H100.", "HISS relaxation of the perfect supercell, and band edges in the primitive cell, in our DFT code (140 atoms): 26 s on one H200.", "r²SCAN in our DFT code: both charges' relaxations, the points of both curves, and the searches for lower electronic states (140 atoms): 1,427 s on 32 vCPUs (AMD EPYC 9755).", "r²SCAN relaxation of the perfect supercell, and band edges in the primitive cell, in our DFT code (140 atoms): 12 s on 32 vCPUs (AMD EPYC)."]}